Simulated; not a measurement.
{"formula": "LiNpMo2O8", "space_group": "C2", "property": "magnetic ground state among collinear orders", "method": {"name": "r²SCAN", "program": "dft", "known_error": "On compounds of Ce, Yb and the actinides in our tests, it told rightly whether a magnet has a net moment or is an antiferromagnet in 29 of 41, and gave moments to 30 of 43 that have no magnetic order."}, "notes": ["The moments are spins alone, and a site's is that within a sphere whose radius is about 0.4 of its atom's shortest bond.", "The values with spin–orbit coupling rest on a further run, with no atom moved and the spins started along c. All the others leave it out. A small change in an actinide's spin doesn't show that the coupling matters little.", "A partly filled 5f shell has several states in r²SCAN, and a calculation can end in one that is up to 0.1 eV per atom above the lowest, with another gap and another ranking of the magnetic orders. An order of the 5f electrons can distort a crystal far more here than it really does: in our tests it strained a cubic one by 3.5%.", "The moments on neptunium are the spins alone, without the orbital moment, which opposes the spin and is usually as large or larger. The real moments on neptunium, and their order, may be quite different, or they may vanish.", "r²SCAN puts the filled 5f levels of neptunium too high and the empty ones too low, so the real gap may be much wider than r²SCAN's, as it was by 1.5 to 2 eV in our tests of three dioxides.", "With spin–orbit coupling a gap in r²SCAN is usually too narrow, so it needn't be nearer the real one than the gap without."], "caution": "Some of these results are doubtful; see the notes after them.", "structure": {"cell": {"a": 7.387, "b": 11.384, "c": 5.173, "beta": 134.07}, "sites": [["Li", "2a", 0, 0, 0], ["Np", "2b", 0, 0.7118, 0.5], ["Mo", "2a", 0, 0.4575, 0], ["Mo", "2b", 0, 0.2018, 0.5], ["O", "4c", 0.1521, 0.5452, 0.9113], ["O", "4c", 0.1548, 0.1205, 0.4024], ["O", "4c", 0.2351, 0.3702, 0.3842], ["O", "4c", 0.237, 0.2862, 0.8891]], "relaxed_in": "r²SCAN", "starting_structure": "a calculated one from the Open Quantum Materials Database"}, "values": {"magnetic_order": "antiferromagnetic", "kind_of_order_is_decided_in_this_method": true, "net_moment_μB_per_formula_unit": 0.0, "site_moments_μB": {"Np": [3.36, -3.36]}, "with_spin_orbit": {"sizes_of_spin_moments_μB": {"Np": 3.2}}, "without_it_on_the_same_k_points": {"sizes_of_spin_moments_μB": {"Np": 3.36}}, "list_of_orders_from_another_structure_or_filling": [{"order": "the ground state's order (spins opposed in all of the Np–Np pairs at 5.23 Å and half at 6.72 Å)", "energy_meV_per_magnetic_atom": -97}, {"order": "spins opposed in half of the Np–Np pairs at 5.23 Å and half at 6.72 Å", "energy_meV_per_magnetic_atom": -95}, {"order": "parallel spins", "energy_meV_per_magnetic_atom": 0}, {"order": "spins opposed in none of the Np–Np pairs at 5.23 Å and all at 6.72 Å", "energy_meV_per_magnetic_atom": 1.8}]}, "ground_state": {"method": "r²SCAN", "program": "dft", "energy_above_hull_meV_per_atom": 34}, "notes_on_the_results": {"notes": ["By their coarse meshes of k-points, the list's energies can be several meV off.", "The crystal's relaxation began in space group I-4 with 12 atoms in the primitive cell, and didn't keep that symmetry.", "Spins are opposed in all of the Np–Np pairs at 5.17 Å and in all at 5.31 Å.", "This is the lowest state found from four collinear starts. The list's distances and energies, per Np, are from rougher runs with fewer k-points, on the structure to which parallel spins first relaxed. With the two compared states relaxed and with the full k-points, this state lies 1.2 meV per Np below parallel spins.", "Parallel spins gain 144 meV per Np by a distortion that changes the crystal's symmetry, to which an opposed order led, and the comparison allows for that. Much of that gain may come from another filling of the f orbitals, and not from the atoms' moves.", "The list is from before parallel spins gained 144 meV per Np, so its differences hold much of that gain, and aren't couplings of the spins.", "A run with spin–orbit coupling can settle in several states, so it was started both afresh and from the saved density of a run without the coupling. The start from the density gives the values with the coupling, since it ended 34 meV per Np atom below the fresh start, which had a gap of 0.52 eV. These starts can't rule out a still lower state. Each run that read the density was on the DFT code, and its time includes a repeat of the run that saved it."]}}